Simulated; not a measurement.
{"formula": "Tm2Co2Al", "space_group": "Immm", "property": "phonon-limited electrical resistivity", "method": {"name": "An attempt at harmonic phonons and their coupling to the electrons by linear response in r²SCAN, without spin–orbit coupling, and then at the Boltzmann equation, whose result our own script scales to the converged plasma energy", "program": "our DFT code", "known_error": "In our tests it gave 0.35 to 1.6 times the measured resistivities of 37 compounds, and typically 0.85 times, but no crystal in those tests has 4f moments."}, "notes": ["Spin fluctuations are left out, and if they are strong here they would add to the resistivity. The 4f moments of Tm, which would scatter the carriers too, are left out.", "The remaining notes are on the crystal's structure and ground state.", "Tm is calculated as trivalent, with its 4f electrons held in the core, so their moment and levels are left out. Its PAW file is pslibrary's, regenerated with an added f projector that was set by agreement with VASP.", "r²SCAN puts the magnetic metals Cr, Fe and Co too low in energy beside many of their compounds, so one that has been made can seem unstable, most of all where that element is among its competing phases.", "r²SCAN can give a metal moments that are too large, or that the real one lacks, and can choose the wrong order."], "caution": "Some of these results are doubtful; see the notes after them.", "values": {"resistivity_300K_microohm_cm": null}, "structure": {"cell": {"a": 4.074, "b": 5.288, "c": 8.264}, "sites": [["Tm", "4i", 0, 0, 0.2944], ["Co", "4g", 0, 0.2854, 0], ["Al", "2b", 0, 0.5, 0.5]], "relaxed_in": "r²SCAN", "starting_structure": "a calculated one from the Open Quantum Materials Database"}, "ground_state": {"method": "r²SCAN", "program": "our DFT code", "energy_above_hull_meV_per_atom": 5, "magnetic_order_without_4f_moments": "antiferromagnetic"}, "notes_on_the_results": {"notes": ["No value is given. The ground state has moments, which a run in PBEsol didn't keep, and this calculation is of the crystal without them.", "The run's numbers follow all the same. They may be far off.", "Our DFT code relaxed the crystal again in r²SCAN, where its volume is 2.2% smaller and its cell's proportions change by 4%. Linear response gave its harmonic phonons and their coupling to the electrons, on a mesh that stands for a supercell 11 Å wide. The electrons' smearing of 0.4 eV, with which the phonons were calculated, can hide a weak charge-density wave. For the sums over the Fermi surface, the phonons and their coupling were interpolated onto a much denser mesh.", "By the Boltzmann equation, phonons give a perfect crystal 54.6 μΩ cm at 300 K, as the inverse of its mean conductivity. It is 31.9 along a, 96.7 along b and 75.2 along c.", "Carriers, in r²SCAN: a plasma energy of 3.36 eV, 0.80 states per eV per atom at the Fermi level, and a root mean square speed of 0.31 × 10⁶ m/s. The plasma energy is a root mean square over directions. It is 4.31 along a, 2.68 along b and 2.85 along c. The density of states is averaged over much less than 0.1 eV, and a mean over that range differs from it.", "Scattering: λ = 0.61, and λ_tr = 0.55 with each collision counted by how much it turns the current. Half of λ_tr comes from phonons under 15.7 meV. The lifetime, by Drude's formula, is 7.95 fs.", "In μΩ cm, the resistivity is 1207 λ_tr over the square of the plasma energy in eV, times 0.96 for how fully 300 K excites the phonons, and times 0.96 for the rest: the current favours the states that scatter least, and the bands change within kT of the Fermi level. With only the temperature and the phonons' excitation changed, as in Ziman's formula, it rises by 0.357% per K at 300 K, and falls to 9.29 μΩ cm at 77 K, where that formula errs high. Half of the resistivity at 77 K comes from phonons under 13.0 meV.", "The mean free path, weighted by the current, is 3.37 nm. A square wire 8 nm wide along a, the best of three directions at right angles, would have 39.8 μΩ cm, if its walls scatter every electron diffusely. Wires in other directions may differ: in our two tests on cubic metals, they gave up to 7% more in NiAl, and about twice as much in ReO₃.", "By Drude's formula, the resistivity is scaled from the plasma energy on the Fermi surface's mesh to the converged one. The mean free path isn't scaled, and its change with the mesh isn't given. With an eighth of the points on the mesh for the Fermi surface, the resistivity comes out within 1%, and the wire's differs by 1%. The full mesh's density of states is within 3% of the converged one. The phonons' own mesh wasn't refined. At q = (0, 0.5, 0.5) and q = (0.5, 0, 0.5) in the reciprocal axes of the cell that is given, where a distortion would double the primitive cell, the phonons are merely interpolated, so an instability there could be missed."]}, "run_times": {"this_property": ["Our DFT code, r²SCAN single point, 2 runs (5 atoms): 7 s (120 k-points) and 18 s (1,080 k-points) on 4 vCPUs (AMD EPYC).", "Our DFT code, r²SCAN relaxation (5 atoms, 480 k-points, 7 steps): 20 s on 4 vCPUs (AMD EPYC).", "Our DFT code, r²SCAN DFPT electron–phonon coupling with its ground state, Boltzmann resistivity and Eliashberg equations (5 atoms, 432 k-points, 16-point q-mesh, 8,192-point fine k- and q-mesh): 19 min on 60 vCPUs (Intel Xeon).", "Together these used 19 vCPU-hours."]}}